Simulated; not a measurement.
{"formula": "NaCa2TiCl8", "space_group": "P2/m", "property": "refractive index and optical absorption", "method": {"name": "r²SCAN+U+rVV10 by independent particles, moved to HSE06's gap, without excitons, local fields, phonons or spin–orbit coupling", "program": "dft", "known_error": "We have no test on magnets, and in our tests on 54 other crystals with direct gaps over 1.2 eV, it missed the refractive index measured below the gap by 3% on average."}, "notes": ["In a magnet one shift for all transitions is crude, and those within an ion's own shell, which colour many such crystals, are missing.", "The onsets share the error of HSE06's gap. In our tests on 44 magnetic insulators of 3d metals, HSE06 missed the measured gap, mostly an edge of absorption, by 0.7 eV on average, and was usually too wide.", "The remaining notes are on the crystal's structure and ground state.", "In our tests on five chlorides and bromides, the gap in r²SCAN with a U was up to 1.5 eV too narrow.", "r²SCAN+U+rVV10 can choose the wrong magnetic order, or give one to a crystal that really has none.", "A U can give moments to a compound with one d electron that really has none, as it does the metal SrVO₃, and VO₂, whose ions really pair."], "caution": "The crystal's structure or ground state is in some doubt; see the notes after the results.", "structure": {"cell": {"a": 5.988, "b": 8.06, "c": 6.318, "beta": 90.37}, "sites": [["Na", "1a", 0, 0, 0], ["Ca", "2l", 0.5, 0.2489, 0.5], ["Ti", "1b", 0, 0.5, 0], ["Cl", "2m", 0.2621, 0, 0.3387], ["Cl", "2n", 0.243, 0.5, 0.3233], ["Cl", "4o", 0.2298, 0.2837, 0.8479]], "relaxed_in": "r²SCAN+U+rVV10 (U = 1.4 eV on Ti)", "starting_structure": "a calculated one from the Alexandria database"}, "values": {"refractive_index_at_long_wavelengths": 1.74, "electronic_permittivity": 3.02, "refractive_index_at_589_nm": 1.77, "refractive_index_at_589_nm_by_polarisation": {"at 34° from c": 1.75, "at 34° from a": 1.77, "along b": 1.79}, "birefringence_at_long_wavelengths": 0.041, "birefringence_at_589_nm": 0.046, "abbe_number": 31, "onset_of_direct_absorption_at_1_per_μm_eV": 4.36, "onset_above_band_gap_eV": 1.47, "onset_of_direct_absorption_at_10_per_μm_eV": 4.6, "direct_absorption_at_589_nm_per_μm": 0, "efficiency_of_an_ideal_solar_cell_0.5_μm_thick_by_direct_absorption_percent": 0.0}, "ground_state": {"method": "r²SCAN+U+rVV10", "program": "dft", "energy_above_hull_meV_per_atom": 31, "magnetic_order": "antiferromagnetic", "kind_of_order_is_decided_in_this_method": false}, "notes_on_the_results": {"notes": ["Every transition is moved up by 1.02 eV, which makes the least direct gap 2.89 eV, as in HSE06. That is also its band gap, to within 0.02 eV.", "The transition across r²SCAN+U+rVV10's least direct gap is forbidden or nearly so: its Kane energy 2|p|²/m is under 0.01 eV. No transition at that point up to 3.0 eV higher has a mean Kane energy of 1 eV.", "Direct absorption that is under 1 per μm, but can still matter in a thick piece, begins at the least direct gap of 2.89 eV.", "The polarisations' onsets lie close together: their spread, from where one reaches 1 per μm to where all do, is 0.05 eV.", "Up to 10 eV, the mean ε₂, smoothed by 0.1 eV, has peaks of 1.0 at 4.7 eV, 1.3 at 5.4 eV, 1.5 at 6.4 eV and 3.4 at 8.5 eV.", "Sunlight (AM1.5G) offers 2.5 mA/cm² above the band gap of 2.88 eV, of which a film 500 nm thick on a mirror, with no reflection at its front, absorbs 0.0. With only the radiative loss of a perfect absorber with that gap, a film's efficiency would be 0.0%.", "The remaining notes are on the crystal's structure and ground state.", "The magnetic order is undecided, since the lowest states are too close to rank with confidence.", "The gap depends on the order: in r²SCAN+U+rVV10 and on the same k-points, another state, with a net moment of 1.0 μB per formula unit, has a gap that is 0.18 eV narrower."]}, "run_times": {"this_property": ["HSE06 single point with band energies (24 atoms, 16 k-points, bands at 2 k-points, spin-polarised): 77 s on 32 vCPUs (Intel Xeon).", "r²SCAN+U+rVV10 single point with independent-particle optics (24 atoms, 75 k-points, 238 bands, k·p interpolation between the k-points, spin-polarised): 3.0 min on 16 vCPUs (Intel Xeon).", "r²SCAN+U+rVV10 single point with independent-particle optics (24 atoms, 75 k-points, 1 k-point for the optics, 72 empty bands, spin-polarised): 89 s on 16 vCPUs (Intel Xeon).", "Together these used 1.9 vCPU-hours."]}}